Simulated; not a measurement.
{"formula": "RbH2PO4", "space_group": "I-42d", "property": "relaxed structure and ground state", "method": {"name": "optB86b-vdW", "program": "VASP 6.6.1", "in_general": "The crystal is relaxed with density functional theory in VASP, a plane-wave PAW code, using optB86b-vdW, a nonlocal van der Waals functional, with spin. DFT starts from a learned potential's guess (PET-MAD or PET-OMat) where that lies near the starting structure, and from the starting structure too where the guess goes far. A few collinear magnetic orders are tried wherever a moment survives, and the relaxation keeps the starting symmetry unless such an order lowers it. All this is at 0 K, for perfectly ordered crystals, without zero-point energy, spin–orbit coupling or a Hubbard U. VASP gives the energies, forces and stresses, and our own optimiser moves the atoms and the cell, with the stress corrected for the finite cutoff.", "caveats": ["In the real crystal, the H of each of the shortest hydrogen bonds lies in one of two places at random. Here it lies midway between them."]}, "values": {"volume_Å3_per_atom": 12.9, "density_g_per_cm3": 2.94, "formation_energy_eV_per_atom": -1.902, "band_gap_eV": 5.58, "least_direct_gap_eV": 5.63, "magnetic_order": "none"}, "structure": {"cell": {"a": 7.55, "c": 7.241}, "sites": [["Rb", "4a", 0, 0, 0], ["H", "8d", 0.3605, 0.25, 0.125], ["P", "4b", 0, 0, 0.5], ["O", "16e", 0.0898, 0.6439, 0.8721]], "relaxed_in": "optB86b-vdW", "starting_structure": "a calculated one from the Materials Project", "before_relaxation": {"space_group": "I-42d", "cell": {"a": 7.63, "c": 7.481}, "sites": [["Rb", "4a", 0, 0, 0], ["H", "8d", 0.3651, 0.25, 0.125], ["P", "4b", 0, 0, 0.5], ["O", "16e", 0.0918, 0.6406, 0.8681]]}}, "notes_on_the_results": {"notes": ["Relaxed RbH₂PO₄: space group I-42d, 16 atoms in the primitive cell, 12.90 Å³ per atom, 2.94 g/cm³", "Neighbours: Rb has 8 O (4 at 2.92 and 4 at 3.02 Å). H has 2 O at 1.21 Å (177° apart). P has 4 O at 1.56 Å. O has 1 H at 1.21 Å, 1 P at 1.56 Å and 2 Rb at 2.92 and 3.02 Å.", "Formation energy: −1.902 eV per atom, from bcc Rb (space group Im-3m), H₂ molecules, black P (space group Cmce; measured enthalpies start from red P or else from white P, which lies higher) and O₂ molecules.", "Magnetism: no moments survive from a start with parallel spins.", "Band gap (optB86b-vdW): 5.58 eV, indirect, from a point near k = (0.31, 0.31, 0) to Γ. The least direct gap is 5.63 eV, at Γ. Here k is in the reciprocal axes of the conventional cell."]}, "run_times": {"this_calculation": ["The learned potential PET-MAD, first guess at the structure, which DFT may not use (16 atoms): 11 s on 4 vCPUs (AMD EPYC).", "VASP, optB86b-vdW single point, 2 runs (16 atoms): 30 s (3×3×3 k-mesh, spin-polarised, light settings) and 43 s (5×5×5 k-mesh) on 32 vCPUs.", "The learned potential PET-OMat, finite-difference Hessian to precondition DFT's relaxation (16 atoms): 9 s on 4 vCPUs (Intel Xeon).", "VASP, optB86b-vdW relaxation (16 atoms, 3×3×3 k-mesh, 3 steps): 52 s on 32 vCPUs (Intel Xeon).", "VASP, optB86b-vdW single point with band energies (16 atoms, 45 k-points, bands at 54 k-points): 63 s on 32 vCPUs (Intel Xeon).", "Together these used 1.7 vCPU-hours."]}}